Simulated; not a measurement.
{"formula": "Mg9Si5", "space_group": "P6_3/m", "property": "Seebeck coefficient against doping and temperature", "of": {"carriers": "holes"}, "method": {"name": "Boltzmann equation at a constant relaxation time, on HSE06's bands with spin–orbit coupling, as our own script fitted them to its levels and r²SCAN's", "program": "The DFT code and BoltzTraP2 26.3.1", "known_error": "In our tests on five undoped semimetals at 300 K, it had the wrong sign in two, and missed the measured coefficients by 8 to 79 μV/K, while it gave another, Fe₂VAl, a false gap of about 1 eV. In later tests with the DFT code on ScAs and WSi₂, whose bands overlap by over 1 eV, it had the right signs, and missed their small coefficients by up to 7 μV/K. In our tests on 16 doped crystals with gaps under 1 eV in r²SCAN, it missed 66 measured coefficients by 20 μV/K in the median, and nine in ten by under 70. Our checks add no k-points between the lines that a note describes, so a value can occasionally be off by several times what they show, above all where many bands cross near an edge, as in a supercell."}, "notes": ["Each mass is that of one parabolic band with as many holes and the same conductivity or Seebeck coefficient. Those are of the holes alone, and count the undoped crystal's own among them.", "The values without an axis are for grains of all orientations side by side.", "While one sign of carrier conducts, the coefficient depends on how the relaxation time changes with energy, and not on its length. The second set of values has scattering in proportion to the density of states, which in doped crystals missed measurements by more, nearly always falling short, and sometimes had the wrong sign.", "Doping only moves the Fermi level in the static crystal's bands, which is crude at 10²¹ per cm³. Phonon drag and polarons are left out, and whether the crystal can be so doped or so heated isn't calculated."], "caution": "Some of these results are doubtful; see the notes after them.", "structure": {"cell": {"a": 7.14, "c": 12.289}, "sites": [["Mg", "6h", 0.3457, 0.0719, 0.25], ["Mg", "12i", 0.0841, 0.6787, 0.0832], ["Si", "2c", "1/3", "2/3", 0.25], ["Si", "4e", 0, 0, 0.1006], ["Si", "4f", "1/3", "2/3", 0.587]], "relaxed_in": "r²SCAN", "starting_structure": "a calculated one from the Materials Project"}, "values": {"net_doping_per_cm3": [1e+18, 1e+19, 1e+20, 1e+21], "seebeck_coefficient_microvolt_per_K": {"300 K": [303, 200, 67, 50], "600 K": [-29, 156, 148, 86], "900 K": [-32, 24, 194, 113]}, "seebeck_coefficient_with_scattering_by_density_of_states_microvolt_per_K": {"300 K": [278, 156, 26, 12], "600 K": [null, 149, 60, 9], "900 K": [35, 61, 87, 13]}, "seebeck_coefficient_by_axis_microvolt_per_K": {"a": {"300 K": [136, 198, 75, 65], "600 K": [-219, -2, 188, 108], "900 K": [-149, -99, 214, 137]}, "c": {"300 K": [349, 201, 66, 41], "600 K": [94, 211, 138, 73], "900 K": [46, 96, 187, 99]}}, "conductivity_over_relaxation_time_1e18_per_ohm_m_s": {"300 K": [0.13, 1.1, 9.7, 70], "600 K": [1.1, 1.4, 9.1, 67], "900 K": [3.9, 3.9, 8.7, 62]}, "conductivity_over_relaxation_time_by_axis_1e18_per_ohm_m_s": {"a": {"300 K": [0.041, 0.29, 2.6, 37], "600 K": [0.66, 0.56, 2.8, 36], "900 K": [2.3, 2.1, 3.4, 34]}, "c": {"300 K": [0.3, 2.6, 24, 140], "600 K": [2.0, 3.2, 22, 130], "900 K": [6.9, 7.4, 19, 120]}}, "undoped_seebeck_coefficient_microvolt_per_K": {"300 K": null, "600 K": -58, "900 K": -39}, "undoped_seebeck_coefficient_with_scattering_by_density_of_states_microvolt_per_K": {"300 K": null, "600 K": null, "900 K": 32}, "undoped_seebeck_coefficient_by_axis_microvolt_per_K": {"a": {"300 K": -346, "600 K": -237, "900 K": -154}, "c": {"300 K": null, "600 K": 69, "900 K": 40}}, "undoped_conductivity_over_relaxation_time_1e18_per_ohm_m_s": {"300 K": 0.069, "600 K": 1.1, "900 K": 3.9}, "undoped_conductivity_over_relaxation_time_by_axis_1e18_per_ohm_m_s": {"a": {"300 K": 0.046, "600 K": 0.7, "900 K": 2.4}, "c": {"300 K": 0.12, "600 K": 2.0, "900 K": 6.9}}, "undoped_carriers_of_each_sign_per_cm3": {"300 K": 2.9e+17, "600 K": 5.2e+18, "900 K": 2.1e+19}, "fermi_level_below_the_valence_band_top_eV": {"300 K": [-0.05, 0.02, 0.16, 0.41], "600 K": [-0.07, -0.03, 0.13, 0.39], "900 K": [-0.06, -0.05, 0.08, 0.36]}, "conductivity_mass_in_electron_masses": {"300 K": [0.26, 0.26, 0.29, 0.4], "600 K": [0.28, 0.28, 0.31, 0.42], "900 K": [0.32, 0.33, 0.35, 0.45]}, "seebeck_mass_in_electron_masses": {"300 K": [0.45, 0.45, 0.5, 1.7], "600 K": [0.52, 0.52, 0.65, 1.5], "900 K": [0.72, 0.73, 0.84, 1.4]}, "highest_power_factor_over_relaxation_time_1e10_W_per_m_K2_s": {"300 K": 17, "600 K": 50, "900 K": 80}, "doping_at_that_power_factor_per_cm3": {"300 K": 9e+20, "600 K": 9e+20, "900 K": 9e+20}, "seebeck_coefficient_at_that_power_factor_microvolt_per_K": {"300 K": 51, "600 K": 89, "900 K": 119}, "with_a_coefficient_of_at_least_100_microvolt_per_K": {"highest_power_factor_over_relaxation_time_1e10_W_per_m_K2_s": {"300 K": 4.9, "600 K": 48}, "doping_at_that_power_factor_per_cm3": {"300 K": 3e+19, "600 K": 7e+20}, "seebeck_coefficient_at_that_power_factor_microvolt_per_K": {"300 K": 129, "600 K": 101}}, "gap_of_these_bands_eV": 0.17}, "ground_state": {"method": "r²SCAN", "program": "dft", "energy_above_hull_meV_per_atom": 70, "magnetic_order": "none"}, "notes_on_the_results": {"notes": ["The bands are r²SCAN's, corrected by a fit to HSE06's own levels at 36 k-points. Near the edges the fit misses a point that is left out of it by about 5 meV, on average.", "The bands have a gap of 0.17 eV, against a gap of 0.06 eV in r²SCAN with spin–orbit coupling.", "The sums count the calculated bands' states within 1.2 eV of the band edges, with BoltzTraP2's limit on the Fermi function's argument (fd._FD_XMAX) set to 60. For the second set, our script finds the mean squared velocity at each energy in bins of 0.005 meV, on up to eight randomly shifted k-meshes.", "BoltzTraP2 interpolated the bands from 745 k-points that symmetry leaves distinct, and misses further points near the edges by about 2 meV. The crystal's lattice planes lie up to 12.3 Å apart, so each k-point near a band edge was put on a line of 12 across the zone, at right angles to those planes. As a check, the sums were repeated with lines of half as many, and with a Fourier series that is smoother from one line to the next, and on a coarser mesh of the interpolated bands, each time with other random shifts. That changes the given tables of Seebeck coefficients and conductivities by 5% or less, with a coefficient's size taken as at least 86 μV/K and at most 500. Any that it changes by over 5%, or doesn't give, is null, as is an axis's coefficient wherever its conductivity is. So is any mass or power factor that rests on one, or itself changes by over 10%, or whose best doping isn't settled.", "The undoped crystal's own electrons and holes change the coefficient by 10 μV/K or more up to 10¹⁸ per cm³ at 300 K, up to 10¹⁹ at 600 K and up to 10²⁰ at 900 K, and the second set's often at heavier doping and lower temperature too. Those values, of which some even have their sign reversed, hang on the gap, and on giving electrons and holes the same relaxation time.", "The undoped values hang on the gap, and the coefficient above all on the assumption that electrons and holes have the same relaxation time. At 900 K the two sets disagree even in its sign, so the bands alone don't settle it.", "The highest power factor is sought among the dopings of 10¹⁷ to 10²¹ per cm³ that give the coefficient the carriers' own sign, and leave the Fermi level within 0.5 eV of the gap. At 300 and 600 K its coefficient is under 100 μV/K in size, so the carriers' own conduction of heat would leave a poor thermoelectric.", "The remaining notes are on the crystal's structure and ground state.", "Learned potentials relaxed some other structures of this formula and put them higher, and DFT didn't calculate them, so one may still be lower.", "In r²SCAN, a gap as narrow as this crystal's is often half the real one, or less."]}, "run_times": {"this_property": ["r²SCAN+SOC single point with band energies, 15 runs (28 atoms, 48 k-points): from 17 s (bands at 6 k-points) to 7.5 min (bands at 68 k-points) on 16 vCPUs, summing to 31 min.", "Gaussian-process model of a hybrid's correction to the bands, 3 runs: 2 s each on 4 vCPUs (AMD EPYC), summing to 6 s.", "HSE06+SOC single point with band energies, 5 runs (28 atoms, 18 k-points, bands at 6 k-points, light settings): 2.9 to 5.2 min each on 16 vCPUs (AMD EPYC), summing to 22 min.", "BoltzTraP2, band interpolation and Boltzmann transport, 4 runs (28 atoms, 14 bands): from 19 s to 39 s (both of those: 745 irreducible k-points) on 4 vCPUs (AMD EPYC), summing to 2.0 min.", "Together these used 14 vCPU-hours."]}}